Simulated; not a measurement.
{"material": "ErSb on Ga₂AsSb(001)", "family": "semiconductors under one contact", "design": {"semiconductor": "Ga2AsSb", "face": "(001)", "contact": "ErSb"}, "name": "ErSb on Ga₂AsSb(001)", "semiconductor": "Ga2AsSb", "semiconductor_face": "(001)", "contact": "ErSb", "contact_structure": "rock salt", "contact_space_group": "Fm-3m", "spin": "none, so any magnetic order is left out", "terminating_element": null, "segregated_element": null, "method": "Periodic cells of alternating semiconductor and contact, each with two interfaces and its own orientation of the contact, which takes the strain. The learned potential PET-MAD chose each cell's endings and arrangement. Our DFT code then relaxed all but the semiconductor's middle in r²SCAN (PAW, 480 eV). A barrier joins r²SCAN's Fermi level to the bulk's HSE06 band edges through the electrostatic potential in that middle, with spin–orbit coupling in the valence edge. It and the interface energy are means of the cell's two interfaces. The interface energy is against the bulk semiconductor and the strained contact, whose strain energy is the learned potential's, at the chemical potentials given, which are in the middle of any range that is left free, and against the pure element for any added atoms. That with no reservoir has each cell at the potentials that favour it least, of those that the two crystals allow with the difference between the two mixed elements held as given. A relaxation has settled once its forces are under 0.12 eV/Å and the next step promises under 0.03 eV, or once they are under 0.35 eV/Å and two steps have gained under 0.03 eV.", "check_against_measurements": {"summary": "The calculated electron barriers were compared with 84 published values, for cleanly laid metals and a few silicides on 16 semiconductors, and their difference between two semiconductors under one contact was 0.42 eV off (root mean square), or 0.38 eV without two partly finished cases. Diamond, SiC, GaN and ZnO were then set aside, as their barriers had been 0.6 to 1.2 eV off in separate checks of changing the contact, and on the other eleven it was 0.30 eV off, against 0.58 eV for predicting none, with barriers that were 0.16 eV too low on average, and nearly 0.4 eV on ZnS, ZnTe and CdTe. The difference between two contacts on one III–V crystal was worse than predicting none, and so was that between two nitrides or other such compounds on Si or Ge. On Ge, counting a later comparison, six of the seven contacts that were calculated under 0.35 eV measure 0.49 to 0.60. The ordered alloys, InAs, GaSb, AlSb, AlP, BP, BAs, BeTe, CdSe, the polar faces of CdS, compound contacts on any of these but Si and Ge, hole barriers, interface energies and the effect of changing the face are unchecked.", "properties": {"electron barrier": {"bar": "missed, with an error in a change of 0.42 eV, against a bar of 0.40 and 1.50 for predicting no change, once two partly finished cases are counted", "least_change_taken_as_resolved": "0.45 eV"}}, "failed": {"a barrier's change between two contacts on one III–V crystal": "an error in a change of 0.22 eV, against a bar of 0.40 and 0.17 for predicting no change", "a barrier's change between two nitrides or other such compounds on Si or Ge": "an error in a change of 0.36 eV, against a bar of 0.40 and 0.26 for predicting no change"}}, "known_limit": "Where our DFT code holds a lanthanide's 4f shell in the core, it uses pslibrary's PAW files with an added f projector. That projector was set by agreement with VASP, so a repeat in VASP isn't wholly independent.", "notes": ["arsenic's chemical potential is against its layers as r²SCAN relaxed them, which lie much further apart than in grey arsenic", "the 4f electrons of Er are held in the core, as for a trivalent atom", "every interface is clean and at 0 K; the search lets the outer 3 to 4 Å of each crystal mix, which for a reactive metal can take up most or all of the contact, as that may be only 11 Å thick", "the search is short and can miss the lowest arrangement, and the barriers have no image lowering or band bending", "the k-mesh is shifted to leave out the zone's centre, so states at a band's very edge aren't sampled; a negative barrier means that the Fermi level lies in the band, and its size is rough", "VASP supplied the band edges' small steps from the k-mesh to the true extrema, and the spin–orbit shift", "the learned potential was given Y in place of Er", "the two mixed elements' chemical potentials differ as the energies of formation of GaAs and GaSb do, or as nearly as the contact allows", "Ga₂AsSb is an ordered crystal, which stands for the alloy with equal parts", "a parent compound's calculated gap is 0.2 to 0.4 eV too narrow, so this crystal's is probably narrower than the real alloy's"], "caution": "Some of these results are doubtful; see the notes after them.", "electron_barrier_eV": 0.46, "hole_barrier_eV": -0.05, "hse06_band_gap_eV": 0.41, "interface_energy_J_per_m2": 0.47, "interface_energy_with_no_reservoir_J_per_m2": 0.49, "values_are": "means over the cells", "cells_without_a_result": 0, "barrier_standard_error_eV": 0.1, "barrier_standard_error_is": "from the 0.14 eV by which such a contact's cells usually scatter", "chemical_potentials_against_the_elements_eV": {"Ga": -0.2, "As": -0.63, "Sb": -0.2, "Er": -2.48}, "cells": [{"contact_face": "(100)", "contact_strains_percent": [-3.7, -3.7], "area_angstrom2": 69.7, "formula": "As16Er20Ga36Sb40", "electron_barrier_eV": 0.51, "hole_barrier_eV": -0.09, "interface_energy_J_per_m2": 0.39, "k_mesh": [4, 4, 1], "largest_force_eV_per_angstrom": 0.066, "relaxation_settled": true, "thickest_mixed_layer_angstrom": 0.0, "contact_atoms": 40, "contact_atoms_over_3.6_angstrom_from_the_semiconductors": 24, "structure_from_the_learned_potential": {"lattice_angstrom": [[8.351, 0.0, 0.0], [0.0, 8.351, 0.0], [0.008, -0.029, 42.466]], "species": ["Er", "Er", "Er", "Er", "Sb", "Sb", "Sb", "Sb", "Ga", "Ga", "Sb", "Sb", "Sb", "Sb", "Ga", "Ga", "Ga", "Ga", "As", "As", "As", "As", "Ga", "Ga", "Ga", "Ga", "Sb", "Sb", "Sb", "Sb", "Ga", "Ga", "Ga", "Ga", "As", "As", "As", "As", "Ga", "Ga", "Ga", "Ga", "Sb", "Sb", "Sb", "Sb", "Ga", "Ga", "Ga", "Ga", "As", "As", "As", "As", "Ga", "Ga", "Ga", "Ga", "Sb", "Sb", "Sb", "Sb", "Ga", "Ga", "Ga", "Ga", "As", "As", "As", "As", "Ga", "Ga", "Ga", "Ga", "Sb", "Sb", "Sb", "Sb", "Ga", "Ga", "Sb", "Sb", "Sb", "Sb", "Er", "Er", "Er", "Er", "Er", "Er", "Er", "Er", "Sb", "Sb", "Sb", "Sb", "Er", "Er", "Er", "Er", "Sb", "Sb", "Sb", "Sb", "Er", "Er", "Er", "Er", "Sb", "Sb", "Sb", "Sb"], "cartesian_positions_angstrom": [[8.297, 6.274, -13.469], [0.055, 2.097, -13.47], [4.231, 6.272, -13.47], [4.122, 2.099, -13.469], [6.264, 4.137, -13.262], [6.262, 0.059, -13.265], [2.088, 8.313, -13.262], [2.087, 4.235, -13.265], [6.26, 2.094, -11.211], [2.084, 6.27, -11.211], [4.519, 6.267, -10.266], [0.343, 2.091, -10.266], [8.003, 6.268, -10.262], [3.827, 2.092, -10.262], [4.177, 4.18, -8.682], [4.178, 8.355, -8.682], [0.001, 0.004, -8.682], [8.354, 4.179, -8.682], [6.265, 8.381, -7.286], [6.265, 4.153, -7.287], [2.089, -0.023, -7.287], [2.089, 4.205, -7.286], [6.263, 6.267, -5.935], [6.263, 2.092, -5.906], [2.088, 6.268, -5.906], [2.088, 2.091, -5.935], [8.351, 6.264, -4.326], [0.0, 2.088, -4.326], [4.176, 6.264, -4.326], [4.176, 2.088, -4.326], [0.0, 0.0, -2.748], [0.0, 4.176, -2.748], [4.176, 0.0, -2.748], [4.176, 4.176, -2.748], [6.264, 8.351, -1.374], [6.264, 4.176, -1.374], [2.088, 0.0, -1.374], [2.088, 4.176, -1.374], [6.264, 6.264, 0.0], [6.264, 2.088, 0.0], [2.088, 6.264, 0.0], [2.088, 2.088, 0.0], [8.351, 6.264, 1.579], [0.0, 2.088, 1.579], [4.176, 6.264, 1.579], [4.176, 2.088, 1.579], [0.0, 0.0, 3.158], [0.0, 4.176, 3.158], [4.176, 0.0, 3.158], [4.176, 4.176, 3.158], [6.264, 8.351, 4.531], [6.264, 4.176, 4.531], [2.088, 0.0, 4.531], [2.088, 4.176, 4.531], [6.262, 6.264, 5.912], [6.262, 2.089, 5.913], [2.086, 6.264, 5.913], [2.086, 2.089, 5.912], [-0.002, 2.073, 7.493], [4.174, 6.249, 7.493], [-0.002, 6.27, 7.494], [4.174, 2.095, 7.493], [-0.0, 4.172, 9.059], [4.176, -0.004, 9.059], [4.176, 4.172, 9.108], [0.0, -0.004, 9.108], [6.233, -0.005, 10.45], [2.058, 4.171, 10.45], [6.293, 4.17, 10.451], [2.118, -0.006, 10.451], [6.26, 2.082, 11.846], [6.262, 6.259, 11.844], [2.086, 2.083, 11.844], [2.085, 6.258, 11.846], [-0.003, 6.608, 13.429], [4.173, 2.432, 13.428], [-0.001, 1.739, 13.429], [4.175, 5.915, 13.429], [4.179, -0.003, 14.377], [0.004, 4.173, 14.377], [2.038, 4.172, 16.429], [6.214, -0.004, 16.429], [6.316, 4.172, 16.435], [2.14, -0.004, 16.435], [0.002, 2.027, 16.635], [4.178, 6.203, 16.635], [0.002, 6.315, 16.64], [4.178, 2.14, 16.64], [6.304, 4.17, 19.659], [6.227, -0.003, 19.656], [2.051, 4.173, 19.656], [2.128, -0.006, 19.659], [4.178, 6.224, 19.714], [4.175, 2.12, 19.716], [-0.001, 6.296, 19.716], [0.003, 2.048, 19.714], [4.175, 2.082, 22.817], [4.186, 6.247, 22.816], [0.01, 2.072, 22.816], [-0.001, 6.258, 22.817], [2.086, 4.172, 22.816], [2.098, -0.015, 22.818], [6.273, 4.16, 22.818], [6.261, -0.004, 22.816], [2.096, -0.051, 25.972], [2.092, 4.199, 25.967], [6.268, 0.024, 25.967], [6.272, 4.125, 25.972], [0.04, 2.073, 25.92], [-0.029, 6.252, 25.921], [4.147, 2.077, 25.921], [4.215, 6.249, 25.92]]}, "structure_relaxed_in_r2scan": {"lattice_angstrom": [[8.351, 0.0, 0.0], [0.0, 8.351, 0.0], [0.001, -0.015, 42.388]], "species": ["Er", "Er", "Er", "Er", "Sb", "Sb", "Sb", "Sb", "Ga", "Ga", "Sb", "Sb", "Sb", "Sb", "Ga", "Ga", "Ga", "Ga", "As", "As", "As", "As", "Ga", "Ga", "Ga", "Ga", "Sb", "Sb", "Sb", "Sb", "Ga", "Ga", "Ga", "Ga", "As", "As", "As", "As", "Ga", "Ga", "Ga", "Ga", "Sb", "Sb", "Sb", "Sb", "Ga", "Ga", "Ga", "Ga", "As", "As", "As", "As", "Ga", "Ga", "Ga", "Ga", "Sb", "Sb", "Sb", "Sb", "Ga", "Ga", "Ga", "Ga", "As", "As", "As", "As", "Ga", "Ga", "Ga", "Ga", "Sb", "Sb", "Sb", "Sb", "Ga", "Ga", "Sb", "Sb", "Sb", "Sb", "Er", "Er", "Er", "Er", "Er", "Er", "Er", "Er", "Sb", "Sb", "Sb", "Sb", "Er", "Er", "Er", "Er", "Sb", "Sb", "Sb", "Sb", "Er", "Er", "Er", "Er", "Sb", "Sb", "Sb", "Sb"], "cartesian_positions_angstrom": [[8.316, 6.263, -13.455], [0.034, 2.091, -13.455], [4.21, 6.266, -13.455], [4.141, 2.087, -13.455], [6.266, 4.142, -13.293], [6.261, 0.036, -13.292], [2.09, 8.318, -13.293], [2.085, 4.212, -13.292], [6.263, 2.086, -11.169], [2.088, 6.262, -11.169], [4.547, 6.26, -10.291], [0.372, 2.084, -10.291], [7.98, 6.265, -10.291], [3.804, 2.089, -10.291], [4.176, 4.174, -8.691], [4.176, 8.35, -8.695], [0.0, -0.001, -8.691], [8.352, 4.174, -8.695], [6.263, 8.378, -7.292], [6.265, 4.151, -7.293], [2.089, -0.025, -7.293], [2.087, 4.202, -7.292], [6.264, 6.264, -5.93], [6.264, 2.089, -5.9], [2.088, 6.265, -5.9], [2.088, 2.088, -5.93], [8.351, 6.264, -4.326], [0.0, 2.088, -4.326], [4.176, 6.264, -4.326], [4.176, 2.088, -4.326], [0.0, 0.0, -2.748], [0.0, 4.176, -2.748], [4.176, 0.0, -2.748], [4.176, 4.176, -2.748], [6.264, 8.351, -1.374], [6.264, 4.176, -1.374], [2.088, 0.0, -1.374], [2.088, 4.176, -1.374], [6.264, 6.264, 0.0], [6.264, 2.088, 0.0], [2.088, 6.264, 0.0], [2.088, 2.088, 0.0], [8.351, 6.264, 1.579], [0.0, 2.088, 1.579], [4.176, 6.264, 1.579], [4.176, 2.088, 1.579], [0.0, 0.0, 3.158], [0.0, 4.176, 3.158], [4.176, 0.0, 3.158], [4.176, 4.176, 3.158], [6.264, 8.351, 4.531], [6.264, 4.176, 4.531], [2.088, 0.0, 4.531], [2.088, 4.176, 4.531], [6.262, 6.263, 5.917], [6.262, 2.088, 5.917], [2.087, 6.263, 5.917], [2.087, 2.088, 5.917], [-0.001, 2.07, 7.502], [4.175, 6.246, 7.502], [-0.001, 6.276, 7.501], [4.175, 2.1, 7.501], [-0.002, 4.172, 9.062], [4.174, -0.003, 9.062], [4.174, 4.172, 9.12], [-0.001, -0.003, 9.12], [6.23, -0.003, 10.468], [2.054, 4.173, 10.468], [6.294, 4.171, 10.469], [2.118, -0.005, 10.469], [6.26, 2.084, 11.872], [6.261, 6.259, 11.867], [2.085, 2.084, 11.867], [2.084, 6.26, 11.872], [-0.006, 6.632, 13.47], [4.17, 2.456, 13.47], [-0.0, 1.711, 13.469], [4.175, 5.887, 13.469], [4.174, -0.005, 14.349], [-0.002, 4.171, 14.349], [2.051, 4.173, 16.482], [6.226, -0.003, 16.482], [6.297, 4.167, 16.481], [2.122, -0.008, 16.481], [-0.003, 2.047, 16.638], [4.173, 6.223, 16.638], [-0.0, 6.293, 16.638], [4.175, 2.117, 16.638], [6.289, 4.167, 19.689], [6.237, -0.006, 19.691], [2.061, 4.169, 19.691], [2.113, -0.009, 19.689], [4.181, 6.225, 19.691], [4.17, 2.111, 19.691], [-0.006, 6.287, 19.691], [0.005, 2.049, 19.691], [4.173, 2.081, 22.79], [4.179, 6.25, 22.79], [0.004, 2.074, 22.79], [-0.003, 6.257, 22.79], [2.08, 4.174, 22.795], [2.097, -0.018, 22.793], [6.273, 4.157, 22.793], [6.255, -0.002, 22.795], [2.091, -0.039, 25.896], [2.088, 4.19, 25.897], [6.264, 0.015, 25.897], [6.266, 4.137, 25.896], [0.033, 2.07, 25.888], [-0.03, 6.257, 25.888], [4.146, 2.082, 25.888], [4.209, 6.246, 25.888]]}}, {"contact_face": "(100)", "contact_strains_percent": [-3.7, -3.7], "area_angstrom2": 87.2, "formula": "As20Er25Ga43Sb45", "electron_barrier_eV": 0.41, "hole_barrier_eV": -0.0, "interface_energy_J_per_m2": 0.54, "k_mesh": [4, 4, 1], "largest_force_eV_per_angstrom": 0.037, "relaxation_settled": true, "thickest_mixed_layer_angstrom": 0.0, "contact_atoms": 50, "contact_atoms_over_3.6_angstrom_from_the_semiconductors": 32, "structure_from_the_learned_potential": {"lattice_angstrom": [[4.176, 8.351, 0.0], [-8.351, 4.176, 0.0], [3.34, 2.488, 40.575]], "species": ["Er", "Er", "Sb", "Sb", "Sb", "Er", "Er", "Sb", "Sb", "Er", "Ga", "Ga", "Ga", "Ga", "Sb", "Sb", "Sb", "Sb", "Sb", "Ga", "Ga", "Ga", "Ga", "Ga", "As", "As", "As", "As", "As", "Ga", "Ga", "Ga", "Ga", "Ga", "Sb", "Sb", "Sb", "Sb", "Sb", "Ga", "Ga", "Ga", "Ga", "Ga", "As", "As", "As", "As", "As", "Ga", "Ga", "Ga", "Ga", "Ga", "Sb", "Sb", "Sb", "Sb", "Sb", "Ga", "Ga", "Ga", "Ga", "Ga", "As", "As", "As", "As", "As", "Ga", "Ga", "Ga", "Ga", "Ga", "Sb", "Sb", "Sb", "Sb", "Sb", "Ga", "Ga", "Ga", "Ga", "Ga", "As", "As", "As", "As", "As", "Ga", "Ga", "Ga", "Ga", "Er", "Sb", "Sb", "Er", "Er", "Sb", "Sb", "Sb", "Er", "Er", "Er", "Er", "Er", "Er", "Er", "Sb", "Sb", "Sb", "Sb", "Sb", "Er", "Er", "Er", "Er", "Er", "Sb", "Sb", "Sb", "Sb", "Sb", "Er", "Er", "Er", "Er", "Er", "Sb", "Sb", "Sb", "Sb", "Sb"], "cartesian_positions_angstrom": [[-2.908, 4.595, -14.284], [-5.452, 7.937, -14.342], [-0.003, 4.176, -14.186], [0.773, 10.032, -13.884], [-4.963, 10.849, -13.913], [-0.427, 1.289, -13.921], [0.408, 7.062, -13.874], [-5.826, 5.006, -13.71], [-2.546, 7.537, -13.696], [-2.099, 10.447, -12.848], [-2.368, 3.016, -11.625], [2.379, 5.329, -11.65], [-6.145, 6.864, -11.604], [-2.209, 5.672, -11.577], [-0.092, 2.081, -10.436], [0.105, 6.28, -10.439], [-0.285, 10.525, -10.264], [-3.897, 10.358, -10.264], [-4.184, 6.268, -9.978], [0.006, 4.179, -8.763], [0.032, 8.397, -8.749], [-4.204, 12.492, -8.751], [-4.287, 4.112, -8.544], [-4.063, 8.42, -8.541], [-6.356, 4.2, -7.232], [2.093, 4.192, -7.316], [2.089, 8.356, -7.338], [-2.088, 4.168, -7.32], [-1.993, 8.334, -7.233], [-2.088, 10.443, -5.893], [-6.275, 6.302, -5.905], [2.079, 6.274, -5.932], [-2.078, 2.088, -5.932], [-2.076, 6.232, -5.906], [-4.176, 2.088, -4.326], [-4.176, 6.264, -4.326], [-4.176, 10.439, -4.326], [0.0, 2.088, -4.326], [0.0, 6.264, -4.326], [-4.176, 4.176, -2.748], [-4.176, 8.351, -2.748], [0.0, 0.0, -2.748], [0.0, 4.176, -2.748], [0.0, 8.351, -2.748], [-6.264, 4.176, -1.374], [2.088, 4.176, -1.374], [2.088, 8.351, -1.374], [-2.088, 4.176, -1.374], [-2.088, 8.351, -1.374], [-2.088, 10.439, 0.0], [-6.264, 6.264, 0.0], [2.088, 6.264, 0.0], [-2.088, 2.088, 0.0], [-2.088, 6.264, 0.0], [-4.176, 2.088, 1.579], [-4.176, 6.264, 1.579], [-4.176, 10.439, 1.579], [0.0, 2.088, 1.579], [0.0, 6.264, 1.579], [-4.176, 4.176, 3.158], [-4.176, 8.351, 3.158], [0.0, 0.0, 3.158], [0.0, 4.176, 3.158], [0.0, 8.351, 3.158], [-6.264, 4.176, 4.531], [2.088, 4.176, 4.531], [2.088, 8.351, 4.531], [-2.088, 4.176, 4.531], [-2.088, 8.351, 4.531], [-2.09, 10.44, 5.898], [-6.257, 6.274, 5.932], [2.068, 6.248, 5.905], [-2.07, 2.104, 5.906], [-2.095, 6.254, 5.932], [-4.167, 2.2, 7.454], [-4.189, 10.32, 7.454], [-0.001, 6.247, 7.514], [0.0, 2.099, 7.513], [-4.176, 6.259, 7.55], [-4.133, 12.423, 8.933], [-0.042, 8.45, 8.935], [-0.002, 4.172, 9.179], [-4.126, 8.308, 9.194], [-4.222, 4.211, 9.193], [2.088, 8.348, 10.2], [-6.374, 4.029, 10.454], [-1.974, 8.484, 10.456], [-2.09, 4.226, 10.657], [-6.263, 8.284, 10.656], [1.508, 6.38, 11.588], [-1.507, 1.957, 11.606], [-7.161, 6.021, 11.671], [-1.201, 6.483, 11.668], [-2.089, 10.438, 12.682], [-4.978, 10.875, 13.719], [0.795, 10.011, 13.732], [-2.888, 4.61, 13.946], [-5.477, 7.918, 13.914], [-5.864, 4.93, 13.944], [-2.502, 7.598, 13.94], [-0.006, 4.177, 14.234], [0.415, 7.083, 14.293], [-0.426, 1.271, 14.33], [-4.994, 10.825, 17.101], [-3.362, 1.696, 17.152], [-5.862, 4.993, 17.169], [-0.01, 4.168, 17.268], [-2.505, 7.521, 17.171], [-0.443, 1.232, 17.333], [-2.94, 4.605, 17.144], [-5.428, 7.917, 17.107], [0.432, 7.112, 17.272], [-2.088, 10.432, 16.918], [-0.426, 1.244, 20.405], [-2.931, 4.591, 20.366], [-5.435, 7.924, 20.294], [0.412, 7.098, 20.293], [-2.088, 10.43, 20.114], [-0.004, 4.172, 20.372], [-2.515, 7.512, 20.317], [-5.013, 10.847, 20.229], [-3.344, 1.674, 20.31], [-5.856, 5.004, 20.302], [-0.023, 4.175, 23.474], [-2.538, 7.482, 23.461], [-5.012, 10.837, 23.337], [-3.326, 1.684, 23.466], [-5.839, 4.978, 23.428], [0.397, 7.108, 23.317], [-2.077, 10.403, 23.223], [-0.415, 1.248, 23.549], [-2.932, 4.584, 23.635], [-5.449, 7.906, 23.49]]}, "structure_relaxed_in_r2scan": {"lattice_angstrom": [[4.176, 8.351, 0.0], [-8.351, 4.176, 0.0], [3.349, 2.496, 40.47]], "species": ["Er", "Er", "Sb", "Sb", "Sb", "Er", "Er", "Sb", "Sb", "Er", "Ga", "Ga", "Ga", "Ga", "Sb", "Sb", "Sb", "Sb", "Sb", "Ga", "Ga", "Ga", "Ga", "Ga", "As", "As", "As", "As", "As", "Ga", "Ga", "Ga", "Ga", "Ga", "Sb", "Sb", "Sb", "Sb", "Sb", "Ga", "Ga", "Ga", "Ga", "Ga", "As", "As", "As", "As", "As", "Ga", "Ga", "Ga", "Ga", "Ga", "Sb", "Sb", "Sb", "Sb", "Sb", "Ga", "Ga", "Ga", "Ga", "Ga", "As", "As", "As", "As", "As", "Ga", "Ga", "Ga", "Ga", "Ga", "Sb", "Sb", "Sb", "Sb", "Sb", "Ga", "Ga", "Ga", "Ga", "Ga", "As", "As", "As", "As", "As", "Ga", "Ga", "Ga", "Ga", "Er", "Sb", "Sb", "Er", "Er", "Sb", "Sb", "Sb", "Er", "Er", "Er", "Er", "Er", "Er", "Er", "Sb", "Sb", "Sb", "Sb", "Sb", "Er", "Er", "Er", "Er", "Er", "Sb", "Sb", "Sb", "Sb", "Sb", "Er", "Er", "Er", "Er", "Er", "Sb", "Sb", "Sb", "Sb", "Sb"], "cartesian_positions_angstrom": [[-2.91, 4.588, -14.254], [-5.456, 7.941, -14.304], [-0.006, 4.173, -14.14], [0.776, 10.034, -13.848], [-4.962, 10.842, -13.872], [-0.435, 1.291, -13.958], [0.419, 7.055, -13.91], [-5.836, 5.014, -13.708], [-2.536, 7.52, -13.697], [-2.094, 10.443, -12.815], [-2.33, 3.022, -11.61], [2.34, 5.326, -11.631], [-6.153, 6.862, -11.594], [-2.193, 5.673, -11.571], [-0.089, 2.078, -10.423], [0.103, 6.282, -10.426], [-0.257, 10.533, -10.274], [-3.924, 10.351, -10.277], [-4.18, 6.266, -9.987], [0.003, 4.178, -8.746], [0.04, 8.41, -8.753], [-4.214, 12.477, -8.754], [-4.297, 4.117, -8.537], [-4.055, 8.416, -8.538], [-6.368, 4.199, -7.232], [2.094, 4.196, -7.312], [2.089, 8.355, -7.334], [-2.092, 4.163, -7.315], [-1.983, 8.332, -7.233], [-2.088, 10.441, -5.893], [-6.276, 6.302, -5.902], [2.078, 6.272, -5.926], [-2.077, 2.087, -5.927], [-2.076, 6.229, -5.902], [-4.176, 2.088, -4.326], [-4.176, 6.264, -4.326], [-4.176, 10.439, -4.326], [0.0, 2.088, -4.326], [0.0, 6.264, -4.326], [-4.176, 4.176, -2.748], [-4.176, 8.351, -2.748], [0.0, 0.0, -2.748], [0.0, 4.176, -2.748], [0.0, 8.351, -2.748], [-6.264, 4.176, -1.374], [2.088, 4.176, -1.374], [2.088, 8.351, -1.374], [-2.088, 4.176, -1.374], [-2.088, 8.351, -1.374], [-2.088, 10.439, 0.0], [-6.264, 6.264, 0.0], [2.088, 6.264, 0.0], [-2.088, 2.088, 0.0], [-2.088, 6.264, 0.0], [-4.176, 2.088, 1.579], [-4.176, 6.264, 1.579], [-4.176, 10.439, 1.579], [0.0, 2.088, 1.579], [0.0, 6.264, 1.579], [-4.176, 4.176, 3.158], [-4.176, 8.351, 3.158], [0.0, 0.0, 3.158], [0.0, 4.176, 3.158], [0.0, 8.351, 3.158], [-6.264, 4.176, 4.531], [2.088, 4.176, 4.531], [2.088, 8.351, 4.531], [-2.088, 4.176, 4.531], [-2.088, 8.351, 4.531], [-2.089, 10.439, 5.902], [-6.254, 6.273, 5.934], [2.07, 6.249, 5.904], [-2.071, 2.102, 5.905], [-2.098, 6.253, 5.934], [-4.165, 2.208, 7.457], [-4.189, 10.312, 7.457], [-0.003, 6.258, 7.513], [0.003, 2.087, 7.512], [-4.176, 6.26, 7.561], [-4.132, 12.414, 8.937], [-0.046, 8.457, 8.938], [-0.002, 4.171, 9.148], [-4.122, 8.31, 9.203], [-4.23, 4.21, 9.202], [2.087, 8.348, 10.205], [-6.373, 4.009, 10.475], [-1.981, 8.508, 10.477], [-2.077, 4.235, 10.645], [-6.276, 8.276, 10.649], [1.504, 6.37, 11.598], [-1.511, 1.969, 11.611], [-7.155, 6.033, 11.676], [-1.214, 6.473, 11.671], [-2.091, 10.438, 12.724], [-5.0, 10.874, 13.745], [0.817, 10.012, 13.752], [-2.891, 4.611, 14.028], [-5.478, 7.918, 13.99], [-5.868, 4.94, 13.943], [-2.501, 7.584, 13.937], [-0.008, 4.175, 14.193], [0.406, 7.08, 14.305], [-0.421, 1.274, 14.339], [-4.99, 10.825, 17.119], [-3.363, 1.695, 17.164], [-5.859, 4.995, 17.17], [-0.005, 4.17, 17.248], [-2.503, 7.524, 17.17], [-0.439, 1.232, 17.295], [-2.94, 4.601, 17.144], [-5.421, 7.918, 17.107], [0.433, 7.113, 17.244], [-2.087, 10.434, 16.944], [-0.421, 1.245, 20.367], [-2.93, 4.589, 20.326], [-5.433, 7.923, 20.268], [0.411, 7.096, 20.268], [-2.088, 10.431, 20.132], [-0.004, 4.17, 20.325], [-2.515, 7.507, 20.272], [-5.013, 10.846, 20.215], [-3.341, 1.671, 20.272], [-5.852, 5.003, 20.274], [-0.022, 4.176, 23.413], [-2.536, 7.488, 23.38], [-5.013, 10.844, 23.287], [-3.324, 1.688, 23.381], [-5.837, 4.991, 23.374], [0.397, 7.111, 23.285], [-2.076, 10.413, 23.21], [-0.415, 1.256, 23.475], [-2.931, 4.587, 23.565], [-5.445, 7.909, 23.423]]}}], "notes_on_the_results": {"notes": ["at hole barriers under −0.03 eV the Fermi level is inside r²SCAN's own valence band, whose holes may hold the barrier up", "the search could add or remove atoms at the chemical potentials given, as if from a reservoir, and the interface energy includes what that gained; had the two crystals been their only source, with pure elements left over or the alloy's proportions shifted, the same cells would give 0.49 J/m², or less if those elements reacted in turn", "along (001) this ordered alloy is a stack of pure planes, and the search tried only three of each face's four endings, so which parent compound's layer meets the contact, and a surplus of up to a plane, may come from that limit or from only a slight preference"]}, "run_times": ["structure search with the learned potential PET-MAD, 2 runs (112 to 133 atoms): 340 to 461 s each on 16 vCPUs (AMD EPYC, Intel Xeon).", "r²SCAN relaxation in our DFT code, 2 runs (112 to 133 atoms): 94 to 187 s each on 16 vCPUs (AMD EPYC).", "r²SCAN single point in our DFT code (112 atoms): 912 s on 16 vCPUs (AMD EPYC).", "r²SCAN single point in our DFT code (133 atoms): 171 s on 60 vCPUs (AMD EPYC)."]}